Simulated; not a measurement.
{"formula": "Lu3Y13O24", "space_group": "P1", "property": "electric field gradients and quadrupole couplings", "method": {"name": "r²SCAN", "program": "dft", "known_error": "In our tests on 74 crystals, 83 quadrupole couplings of various elements lay typically 10% from the measured ones, and within 25% four times in five, though small ones can be far off."}, "notes": ["The gradients are for atoms at rest. Vzz is the tensor's principal value of largest size. A coupling is the size of eQVzz/h, for the isotope's tabulated quadrupole moment Q (Stone, IAEA, INDC(NDS)-0833, 2021). A site's number counts its element's sites in the structure's order.", "Spin–orbit coupling is left out, which can move the gradients at and beside Lu. In our tests it moved some heavy elements' by next to nothing, and Bi's in Bi₂Se₃ by over half.", "The remaining notes are on the crystal's structure and ground state.", "The gap in r²SCAN is typically 20 to 30% too narrow, by our tests."], "caution": "Some of these results are doubtful; see the notes after them.", "structure": {"cell": {"a": 9.138, "b": 9.146, "c": 9.151, "alpha": 109.48, "beta": 109.45, "gamma": 109.39}, "sites": [["Lu", "1a", 0, 0, 0], ["Lu", "1a", 0.2162, 0.7524, 0.9674], ["Lu", "1a", 0.4993, 0.0006, 0.4986], ["Y", "1a", 0.034, 0.7849, 0.2489], ["Y", "1a", 0.2487, 0.0323, 0.7827], ["Y", "1a", 0.2493, 0.5347, 0.2819], ["Y", "1a", 0.2829, 0.25, 0.5318], ["Y", "1a", 0.4667, 0.7191, 0.7503], ["Y", "1a", 0.4977, 0.5006, 1], ["Y", "1a", 0.5308, 0.2813, 0.2499], ["Y", "1a", 0.7158, 0.7511, 0.4684], ["Y", "1a", 0.7488, 0.9673, 0.2167], ["Y", "1a", 0.7504, 0.4681, 0.7186], ["Y", "1a", 0.782, 0.2488, 0.0321], ["Y", "1a", 0.9657, 0.217, 0.7507], ["Y", "1a", 0.9999, 0.5011, 0.5013], ["O", "1a", 0.0143, 0.4729, 0.7453], ["O", "1a", 0.0328, 0.0441, 0.2682], ["O", "1a", 0.043, 0.2684, 0.0329], ["O", "1a", 0.2273, 0.2705, 0.759], ["O", "1a", 0.2287, 0.4592, 0.4893], ["O", "1a", 0.2372, 0.7711, 0.7308], ["O", "1a", 0.2637, 0.9887, 0.5319], ["O", "1a", 0.2674, 0.0299, 0.0428], ["O", "1a", 0.2748, 0.7661, 0.2277], ["O", "1a", 0.457, 0.49, 0.2292], ["O", "1a", 0.4644, 0.7407, 0.0108], ["O", "1a", 0.4899, 0.2258, 0.4579], ["O", "1a", 0.5082, 0.7764, 0.5423], ["O", "1a", 0.5301, 0.2606, 0.9893], ["O", "1a", 0.5421, 0.5119, 0.7725], ["O", "1a", 0.724, 0.2352, 0.7681], ["O", "1a", 0.7319, 0.9669, 0.957], ["O", "1a", 0.7358, 0.0117, 0.4679], ["O", "1a", 0.7612, 0.23, 0.272], ["O", "1a", 0.7702, 0.5421, 0.5111], ["O", "1a", 0.7705, 0.7296, 0.2394], ["O", "1a", 0.9587, 0.733, 0.967], ["O", "1a", 0.966, 0.957, 0.732], ["O", "1a", 0.9886, 0.5326, 0.2598]], "relaxed_in": "r²SCAN", "starting_structure": "a guess, made by putting other elements into another crystal's structure, and relaxing or resizing it with learned potentials"}, "values": {"sites": {"Lu1": {"Vzz_1e21_V_per_m2": 25.8, "asymmetry": 0.04, "isotope": "175Lu", "quadrupole_coupling_size_MHz": 2181, "highest_NQR_line_MHz": 467}, "Lu2": {"Vzz_1e21_V_per_m2": -13.7, "asymmetry": 0.49, "isotope": "175Lu", "quadrupole_coupling_size_MHz": 1154, "highest_NQR_line_MHz": 241}, "Lu3": {"Vzz_1e21_V_per_m2": 25.2, "asymmetry": 0.1, "isotope": "175Lu", "quadrupole_coupling_size_MHz": 2130, "highest_NQR_line_MHz": 456}, "Y1": {"Vzz_1e21_V_per_m2": -6.32, "asymmetry": 0.56}, "Y2": {"Vzz_1e21_V_per_m2": -6.96, "asymmetry": 0.47}, "Y3": {"Vzz_1e21_V_per_m2": -6.91, "asymmetry": 0.59}, "Y4": {"Vzz_1e21_V_per_m2": -6.31, "asymmetry": 0.49}, "Y5": {"Vzz_1e21_V_per_m2": -6.56, "asymmetry": 0.55}, "Y6": {"Vzz_1e21_V_per_m2": 12.1, "asymmetry": 0.06}, "Y7": {"Vzz_1e21_V_per_m2": -6.62, "asymmetry": 0.57}, "Y8": {"Vzz_1e21_V_per_m2": -6.74, "asymmetry": 0.57}, "Y9": {"Vzz_1e21_V_per_m2": -6.87, "asymmetry": 0.59}, "Y10": {"Vzz_1e21_V_per_m2": -6.9, "asymmetry": 0.49}, "Y11": {"Vzz_1e21_V_per_m2": -6.66, "asymmetry": 0.58}, "Y12": {"Vzz_1e21_V_per_m2": -6.41, "asymmetry": 0.58}, "Y13": {"Vzz_1e21_V_per_m2": 12.5, "asymmetry": 0.09}, "O1": {"Vzz_1e21_V_per_m2": 1.76, "asymmetry": 0.31, "Vzz_axis": "at 29° to its shortest bond (to Lu)", "isotope": "17O", "quadrupole_coupling_size_MHz": 1.09, "highest_NQR_line_MHz": 0.322}, "O2": {"Vzz_1e21_V_per_m2": 1.66, "asymmetry": 0.27, "Vzz_axis": "at 44° to its shortest bond (to Lu)", "isotope": "17O", "quadrupole_coupling_size_MHz": 1.03, "highest_NQR_line_MHz": 0.303}, "O3": {"Vzz_1e21_V_per_m2": 1.6, "asymmetry": 0.3, "Vzz_axis": "at 44° to its shortest bond (to Lu)", "isotope": "17O", "quadrupole_coupling_size_MHz": 0.992, "highest_NQR_line_MHz": 0.292}, "O4": {"Vzz_1e21_V_per_m2": 1.48, "asymmetry": 0.38, "Vzz_axis": "at 80° to its shortest bond (to Y)", "isotope": "17O", "quadrupole_coupling_size_MHz": 0.915, "highest_NQR_line_MHz": 0.267}, "O5": {"Vzz_1e21_V_per_m2": 1.44, "asymmetry": 0.49, "Vzz_axis": "at 77° to its shortest bond (to Y)", "isotope": "17O", "quadrupole_coupling_size_MHz": 0.893, "highest_NQR_line_MHz": 0.257}, "O6": {"Vzz_1e21_V_per_m2": 1.28, "asymmetry": 0.66, "Vzz_axis": "at 79° to its shortest bond (to Y)", "isotope": "17O", "quadrupole_coupling_size_MHz": 0.792, "highest_NQR_line_MHz": 0.222}, "O7": {"Vzz_1e21_V_per_m2": 1.55, "asymmetry": 0.32, "Vzz_axis": "at 44° to its shortest bond (to Lu)", "isotope": "17O", "quadrupole_coupling_size_MHz": 0.957, "highest_NQR_line_MHz": 0.282}, "O8": {"Vzz_1e21_V_per_m2": 1.85, "asymmetry": 0.21, "Vzz_axis": "at 31° to its shortest bond (to Lu)", "isotope": "17O", "quadrupole_coupling_size_MHz": 1.15, "highest_NQR_line_MHz": 0.341}, "O9": {"Vzz_1e21_V_per_m2": 1.51, "asymmetry": 0.65, "Vzz_axis": "at 85° to its shortest bond (to Lu)", "isotope": "17O", "quadrupole_coupling_size_MHz": 0.935, "highest_NQR_line_MHz": 0.262}, "O10": {"Vzz_1e21_V_per_m2": 1.43, "asymmetry": 0.41, "Vzz_axis": "at 79° to its shortest bond (to Y)", "isotope": "17O", "quadrupole_coupling_size_MHz": 0.883, "highest_NQR_line_MHz": 0.257}, "O11": {"Vzz_1e21_V_per_m2": 1.32, "asymmetry": 0.86, "Vzz_axis": "at 75° to its shortest bond (to Lu)", "isotope": "17O", "quadrupole_coupling_size_MHz": 0.814, "highest_NQR_line_MHz": 0.22}, "O12": {"Vzz_1e21_V_per_m2": 1.57, "asymmetry": 0.3, "Vzz_axis": "at 45° to its shortest bond (to Lu)", "isotope": "17O", "quadrupole_coupling_size_MHz": 0.973, "highest_NQR_line_MHz": 0.287}, "O13": {"Vzz_1e21_V_per_m2": 1.59, "asymmetry": 0.34, "Vzz_axis": "at 46° to its shortest bond (to Lu)", "isotope": "17O", "quadrupole_coupling_size_MHz": 0.984, "highest_NQR_line_MHz": 0.289}, "O14": {"Vzz_1e21_V_per_m2": 1.45, "asymmetry": 0.46, "Vzz_axis": "at 79° to its shortest bond (to Y)", "isotope": "17O", "quadrupole_coupling_size_MHz": 0.898, "highest_NQR_line_MHz": 0.259}, "O15": {"Vzz_1e21_V_per_m2": 1.37, "asymmetry": 0.4, "Vzz_axis": "at 78° to its shortest bond (to Y)", "isotope": "17O", "quadrupole_coupling_size_MHz": 0.846, "highest_NQR_line_MHz": 0.246}, "O16": {"Vzz_1e21_V_per_m2": 1.68, "asymmetry": 0.25, "Vzz_axis": "at 86° to its shortest bond (to Y)", "isotope": "17O", "quadrupole_coupling_size_MHz": 1.04, "highest_NQR_line_MHz": 0.308}, "O17": {"Vzz_1e21_V_per_m2": 1.66, "asymmetry": 0.2, "Vzz_axis": "at 45° to its shortest bond (to Lu)", "isotope": "17O", "quadrupole_coupling_size_MHz": 1.03, "highest_NQR_line_MHz": 0.305}, "O18": {"Vzz_1e21_V_per_m2": 1.62, "asymmetry": 0.32, "Vzz_axis": "at 43° to its shortest bond (to Lu)", "isotope": "17O", "quadrupole_coupling_size_MHz": 1.0, "highest_NQR_line_MHz": 0.294}, "O19": {"Vzz_1e21_V_per_m2": 1.42, "asymmetry": 0.38, "Vzz_axis": "at 78° to its shortest bond (to Y)", "isotope": "17O", "quadrupole_coupling_size_MHz": 0.876, "highest_NQR_line_MHz": 0.256}, "O20": {"Vzz_1e21_V_per_m2": 1.41, "asymmetry": 0.51, "Vzz_axis": "at 77° to its shortest bond (to Y)", "isotope": "17O", "quadrupole_coupling_size_MHz": 0.872, "highest_NQR_line_MHz": 0.25}, "O21": {"Vzz_1e21_V_per_m2": 1.51, "asymmetry": 0.43, "Vzz_axis": "at 80° to its shortest bond (to Y)", "isotope": "17O", "quadrupole_coupling_size_MHz": 0.934, "highest_NQR_line_MHz": 0.271}, "O22": {"Vzz_1e21_V_per_m2": 1.45, "asymmetry": 0.5, "Vzz_axis": "at 44° to its shortest bond (to Lu)", "isotope": "17O", "quadrupole_coupling_size_MHz": 0.898, "highest_NQR_line_MHz": 0.258}, "O23": {"Vzz_1e21_V_per_m2": 1.61, "asymmetry": 0.28, "Vzz_axis": "at 44° to its shortest bond (to Lu)", "isotope": "17O", "quadrupole_coupling_size_MHz": 0.999, "highest_NQR_line_MHz": 0.295}, "O24": {"Vzz_1e21_V_per_m2": 1.56, "asymmetry": 0.3, "Vzz_axis": "at 81° to its shortest bond (to Y)", "isotope": "17O", "quadrupole_coupling_size_MHz": 0.966, "highest_NQR_line_MHz": 0.285}}}, "ground_state": {"method": "r²SCAN", "program": "dft", "energy_above_hull_meV_per_atom": 2, "magnetic_order": "none"}, "notes_on_the_results": {"notes": ["By Löwdin's projections, O1's p orbital along the axis of Vzz holds 1.66 electrons, and the two across it 1.68 each on average; O16's p orbital along the axis of Vzz holds 1.66 electrons, and the two across it 1.68 each on average; O8's p orbital along the axis of Vzz holds 1.66 electrons, and the two across it 1.68 each on average. These counts move charge from anions to cations, so they compare only between sites with like neighbours, and to about 0.03 electron. In our tests an imbalance of under 0.2 electron followed the gradient poorly.", "Where the asymmetry is near 1, Vzz's sign and axis say little."]}, "run_times": {"this_property": ["r²SCAN single point with electric field gradients (40 atoms, 4×4×4 k-mesh): 72 s on 16 vCPUs (AMD EPYC).", "r²SCAN single point (40 atoms, 4×4×4 k-mesh): 97 s on 16 vCPUs (AMD EPYC).", "Together these used 45 vCPU-minutes."]}}